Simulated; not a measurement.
{"formula": "NaSi", "space_group": "C2/c", "property": "elastic stiffness", "method": {"name": "r²SCAN, from the stresses under strains of about 1% with the atoms relaxed, at 0 K", "program": "dft", "known_error": "In our tests of r²SCAN on semiconductors and insulators without moments, the bulk modulus was typically 6% from the measured one (167 crystals), and the shear modulus 4%, mostly too high (57)."}, "notes": ["The constants are the independent ones, in Voigt's notation, with x along a and y in the plane of a and b.", "The first three moduli are a polycrystal's, as Hill's means of Reuss's and Voigt's bounds, and they give the sound speeds and the Debye temperature. The hydrostatic bulk modulus is a single crystal's, in the limit of zero pressure. The minimum conductivity is Cahill's estimate of what vibrations alone would carry in the same solid fully disordered, at high temperature, and isn't the crystal's.", "An elastically stable crystal can still have unstable vibrations.", "The remaining notes are on the crystal's structure and ground state.", "The gap in r²SCAN is typically 20 to 30% too narrow, by our tests."], "caution": "Some of these results are doubtful; see the notes after them.", "structure": {"cell": {"a": 12.094, "b": 6.429, "c": 11.061, "beta": 118.25}, "sites": [["Na", "8f", 0.1455, 0.1643, 0.1439], ["Na", "8f", 0.1348, 0.4093, 0.4563], ["Si", "8f", 0.0644, 0.3027, 0.6912], ["Si", "8f", 0.0951, 0.0444, 0.8583]], "relaxed_in": "r²SCAN", "starting_structure": "a calculated one from the Materials Project"}, "values": {"bulk_modulus_GPa": 20.5, "shear_modulus_GPa": 11.2, "young_modulus_GPa": 28.3, "poisson_ratio": 0.27, "elastically_stable": true, "elastic_constants_GPa": {"C11": 41.5, "C12": 12.7, "C13": 15.3, "C22": 25.0, "C23": 20.6, "C33": 45.8, "C44": 16.0, "C55": 17.7, "C66": 9.4, "C15": 9.6, "C25": 7.1, "C35": -1.1, "C46": 2.0}, "density_g_per_cm3": 1.79, "hydrostatic_bulk_modulus_GPa": 17.6, "bulk_modulus_bounds_GPa": [17.6, 23.3], "shear_modulus_bounds_GPa": [9.5, 12.9], "universal_anisotropy_index": 2.1, "bulk_over_shear_modulus": 1.83, "young_moduli_along_x_y_z_GPa": [30.6, 12.4, 24.0], "linear_compressibilities_along_x_y_z_per_TPa": [19.2, 40.9, -3.63], "longitudinal_sound_speed_km_per_s": 4.44, "transverse_sound_speed_km_per_s": 2.5, "mean_sound_speed_km_per_s": 2.78, "debye_temperature_K": 288, "minimum_lattice_thermal_conductivity_W_per_m_K": 0.64}, "measured": ["The measured bulk modulus is 24 ± 1 GPa, from the equation of state (quoted by Courac et al., Inorganic Chemistry, 2019).", "A bulk modulus that is fitted to volumes under pressure depends on how fast the fit lets it rise with pressure, and can be off by several per cent. At room temperature it also tends to lie below its value at 0 K."], "ground_state": {"method": "r²SCAN", "program": "dft", "energy_above_hull_meV_per_atom": 0, "magnetic_order": "none"}, "notes_on_the_results": {"notes": ["The crystal is so anisotropic that its polycrystal's shear modulus, and what follows from that, is only a rough guide.", "The remaining notes are on the crystal's structure and ground state.", "The crystal's relaxation moved far from the starting structure."]}, "run_times": {"this_property": ["r²SCAN relaxation in a fixed cell for the elastic constants, 9 runs (16 atoms, 60 k-points): from 8 s (2 steps) to 15 s (4 steps) on 16 vCPUs (AMD EPYC), summing to 1.7 min."]}}